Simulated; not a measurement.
{"material": "amorphous Al₀.₈Er₀.₂O₁.₅ on SiGe₃", "family": "amorphous insulators on silicon, germanium and other cubic channels", "design": {"channel": "SiGe3", "host": "Al", "guest": "Er", "share": 0.2, "nitrogen": 0}, "what": "one periodic stack of amorphous Al₀.₈Er₀.₂O₁.₅ and SiGe₃(001), with two interfaces", "formula": "Al45Er11Ge64O100Si24", "method": "A stack is periodic, with two abrupt interfaces on SiGe₃(001), and has no native oxide, interlayer, hydrogen or fixed charge. The insulator has just enough extra anions to take the electrons of the faces' cut bonds. The channel is an unstrained, ordered cell of eight atoms, and not a random alloy. The insulator was melted and quenched between the faces by the learned potential PET-MAD, with every mass set to 25 u, under restraints that keep the channel whole, its back bonds free of anions, the anions apart and the film unpolarised. Then r²SCAN relaxed it for up to about eight steps at one k-point, with the channel's inner planes held, and lined up the two sides by the potentials at their atoms. The insulator's edges are medians over 6 cells of the glass alone, which PET-MAD quenched and r²SCAN relaxed. They are from PBE0 with 1/ε∞ of exact exchange, in one snapshot of PET-MAD's zero-point and 300 K vibrations. The channel's edges are HSE06's at r²SCAN's lattice, with the valence edge raised as spin–orbit coupling raises r²SCAN's. The code is our DFT code, but for the channel's lattice and spin–orbit shift and the glass's ε∞, which are VASP's.", "check_against_measurements": {"summary": "This method failed its check, against internal photoemission from one group on 12 channels and photoemission from seven groups on silicon. Between channels, a change in the insulator's conduction edge over the channel's valence edge was 0.68 eV off (root mean square), where 0.5 was allowed and predicting no change gives 0.70. A change of insulator was 0.69 eV off for electrons, against 0.64, and 0.87 for holes, against 0.92. Without silica, both were about twice as far off as predicting no change. Against internal photoemission, the conduction edges of insulators other than silica lay 0.5 eV too low on silicon, on average, and 0.5 eV too high on germanium. Barriers for holes were 0.7 eV too high on average, and Al₂O₃'s and HfO₂'s on silicon 0.9 to 2.3 eV too high. Nine of the alloy channels weren't compared, SiGe among them. The channel's gap, which the barrier for electrons subtracts, is unchecked, as are the density, the permittivity and the bonds.", "properties": {}}, "known_limit": "Where our DFT code holds a lanthanide's 4f shell in the core, it uses pslibrary's PAW files with an added f projector. That projector was set by agreement with VASP, so a repeat in VASP isn't wholly independent.", "caveats": ["The potential feels no long-range field, and it sets where the ions near the interface end up, and so the interface's dipole. Melting eight pairs again in r²SCAN moved their mean barriers by up to 0.7 eV, and the standard errors leave that out.", "A stack has a gap if r²SCAN gives it over 0.3 eV at its one k-point. The others are averaged in, and the mean is unsound if they are the majority.", "The learned potential treated Er as Y. DFT has Er with its 4f shell in the core, so the edges leave out any 4f levels.", "By our own rule, a cell is partly crystallised if its cations' strongest Bragg peak is over half a perfect crystal's. Glassy ones have 0.15 to 0.4 of it, and some lie between.", "The hybrid's gaps of these glasses can miss those of real films by about 2 eV either way. Silica's is 9.9 eV against a measured 8.9 (Afanas'ev and Stesmans, 2000)."], "this_stack": {"electron_barrier_ev": 2.965, "hole_barrier_ev": 3.053, "r2scan_gap_at_one_k_point_ev": 0.484}, "mean_of_all_stacks": {"electron_barrier_ev": 2.297, "hole_barrier_ev": 3.719, "percent_with_a_gap": 90.0}, "partly_crystallised": false, "strongest_bragg_peak_of_the_cations": 0.23, "mean_atom_of_the_channel_faces": {"bonds_to_insulator_anions": 1.938, "bonds_to_insulator_cations": 0.062, "bonds_along_the_face": 0.0, "share_with_under_four_bonds": 0.062}, "largest_force_left_ev_angstrom": 0.396, "quench_ps": 13.8, "structure_from_learned_potential": {"lattice_angstrom": [[11.229, 0.0, 0.0], [0.0, 11.229, 0.0], [0.0, 0.0, 31.402]], "sites_fractional": [["Ge", 0.0338, 0.0422, 0.4499], ["Ge", 0.2424, 0.264, 0.4498], ["Ge", 0.9888, 0.483, 0.4396], ["Ge", 0.2817, 0.7567, 0.4452], ["Ge", 0.4752, 0.9943, 0.4424], ["Ge", 0.7625, 0.2735, 0.442], ["Ge", 0.5208, 0.5096, 0.4575], ["Ge", 0.7254, 0.7432, 0.4477], ["Ge", 0.3679, 0.1393, 0.401], ["Ge", 0.3886, 0.6107, 0.4018], ["Ge", 0.881, 0.1283, 0.4019], ["Ge", 0.8692, 0.6325, 0.4022], ["Si", 0.1329, 0.3795, 0.3978], ["Si", 0.1345, 0.884, 0.4066], ["Si", 0.6277, 0.394, 0.4008], ["Si", 0.6272, 0.8865, 0.4015], ["Si", 0.2495, 0.0029, 0.3586], ["Si", 0.2539, 0.504, 0.3568], ["Si", 0.7544, 0.0036, 0.3586], ["Si", 0.753, 0.5051, 0.3566], ["Ge", 0.0036, 0.2531, 0.3568], ["Ge", 0.0057, 0.759, 0.361], ["Ge", 0.5064, 0.2583, 0.3589], ["Ge", 0.5036, 0.7534, 0.3586], ["Ge", 0.1264, 0.1236, 0.3129], ["Ge", 0.3736, 0.3764, 0.3129], ["Ge", 0.1264, 0.6236, 0.3129], ["Ge", 0.3736, 0.8764, 0.3129], ["Ge", 0.6264, 0.1236, 0.3129], ["Ge", 0.8736, 0.3764, 0.3129], ["Ge", 0.6264, 0.6236, 0.3129], ["Ge", 0.8736, 0.8764, 0.3129], ["Ge", 0.0014, 0.9986, 0.2672], ["Ge", 0.2486, 0.2514, 0.2672], ["Ge", 0.0014, 0.4986, 0.2672], ["Ge", 0.2486, 0.7514, 0.2672], ["Ge", 0.5014, 0.9986, 0.2672], ["Ge", 0.7486, 0.2514, 0.2672], ["Ge", 0.5014, 0.4986, 0.2672], ["Ge", 0.7486, 0.7514, 0.2672], ["Ge", 0.3736, 0.1236, 0.2225], ["Ge", 0.3736, 0.6236, 0.2225], ["Ge", 0.8736, 0.1236, 0.2225], ["Ge", 0.8736, 0.6236, 0.2225], ["Si", 0.1264, 0.3764, 0.2225], ["Si", 0.1264, 0.8764, 0.2225], ["Si", 0.6264, 0.3764, 0.2225], ["Si", 0.6264, 0.8764, 0.2225], ["Si", 0.2486, 0.9986, 0.1788], ["Si", 0.2486, 0.4986, 0.1788], ["Si", 0.7486, 0.9986, 0.1788], ["Si", 0.7486, 0.4986, 0.1788], ["Ge", 0.0014, 0.2514, 0.1788], ["Ge", 0.0014, 0.7514, 0.1788], ["Ge", 0.5014, 0.2514, 0.1788], ["Ge", 0.5014, 0.7514, 0.1788], ["Ge", 0.1264, 0.1236, 0.1341], ["Ge", 0.3736, 0.3764, 0.1341], ["Ge", 0.1264, 0.6236, 0.1341], ["Ge", 0.3736, 0.8764, 0.1341], ["Ge", 0.6264, 0.1236, 0.1341], ["Ge", 0.8736, 0.3764, 0.1341], ["Ge", 0.6264, 0.6236, 0.1341], ["Ge", 0.8736, 0.8764, 0.1341], ["Ge", 0.0036, 0.9967, 0.0862], ["Ge", 0.2521, 0.2481, 0.0873], ["Ge", 0.002, 0.5004, 0.0896], ["Ge", 0.25, 0.7484, 0.0883], ["Ge", 0.5044, 0.9968, 0.0859], ["Ge", 0.7447, 0.2567, 0.0889], ["Ge", 0.5025, 0.5003, 0.0862], ["Ge", 0.7459, 0.7565, 0.0858], ["Ge", 0.3739, 0.1203, 0.0411], ["Ge", 0.3662, 0.6165, 0.0417], ["Ge", 0.8702, 0.1295, 0.0461], ["Ge", 0.8788, 0.6286, 0.0456], ["Si", 0.1327, 0.3821, 0.0464], ["Si", 0.1334, 0.8708, 0.042], ["Si", 0.6341, 0.3871, 0.0407], ["Si", 0.624, 0.8754, 0.0362], ["Si", 0.2712, 0.9731, 0.9984], ["Si", 0.2279, 0.5093, 0.9967], ["Si", 0.7256, 0.0397, 0.001], ["Si", 0.7818, 0.4958, 0.9993], ["Ge", 0.9846, 0.28, 0.0063], ["Ge", 0.0252, 0.7238, 0.9982], ["Ge", 0.5141, 0.2479, 0.9985], ["Ge", 0.4678, 0.7547, 0.9932], ["O", 0.3642, 0.3947, 0.8703], ["Er", 0.8884, 0.5381, 0.7994], ["O", 0.1555, 0.9456, 0.8134], ["Al", 0.8376, 0.9768, 0.7138], ["Er", 0.2548, 0.0939, 0.7809], ["O", 0.175, 0.8555, 0.7112], ["O", 0.4201, 0.8507, 0.5591], ["Al", 0.9307, 0.7454, 0.8951], ["Al", 0.498, 0.5049, 0.5952], ["O", 0.7875, 0.7962, 0.4941], ["O", 0.7341, 0.1912, 0.8022], ["Al", 0.5554, 0.8301, 0.8254], ["Al", 0.7129, 0.9445, 0.9132], ["O", 0.357, 0.9898, 0.7381], ["Al", 0.651, 0.7326, 0.6326], ["O", 0.0316, 0.7881, 0.6301], ["O", 0.657, 0.4681, 0.5966], ["O", 0.4565, 0.6977, 0.9395], ["O", 0.2825, 0.577, 0.6613], ["O", 0.9032, 0.0942, 0.7382], ["O", 0.4152, 0.577, 0.5512], ["O", 0.897, 0.1955, 0.8894], ["Al", 0.199, 0.4699, 0.6307], ["Al", 0.4339, 0.924, 0.6168], ["O", 0.9458, 0.3364, 0.5562], ["O", 0.6524, 0.7414, 0.6915], ["O", 0.0666, 0.3512, 0.877], ["Al", 0.3412, 0.7198, 0.5453], ["Er", 0.6787, 0.0493, 0.6135], ["Al", 0.4938, 0.9797, 0.5389], ["O", 0.0094, 0.2338, 0.8039], ["Er", 0.8896, 0.4218, 0.9052], ["O", 0.5136, 0.3226, 0.7832], ["O", 0.445, 0.7974, 0.8619], ["O", 0.8788, 0.0317, 0.8253], ["Al", 0.1855, 0.828, 0.8537], ["O", 0.2096, 0.7293, 0.5757], ["O", 0.8895, 0.4027, 0.9859], ["O", 0.8538, 0.9146, 0.5774], ["Er", 0.3975, 0.5958, 0.8694], ["O", 0.4792, 0.4283, 0.6471], ["O", 0.0798, 0.6606, 0.6984], ["O", 0.2238, 0.6792, 0.842], ["O", 0.4218, 0.0374, 0.9007], ["O", 0.7504, 0.5597, 0.9551], ["Al", 0.0749, 0.2122, 0.9049], ["O", 0.7969, 0.1807, 0.5825], ["O", 0.0249, 0.5147, 0.4929], ["Al", 0.8257, 0.4211, 0.6986], ["O", 0.521, 0.638, 0.6285], ["Al", 0.4401, 0.5813, 0.673], ["O", 0.6663, 0.3956, 0.7033], ["O", 0.5834, 0.875, 0.6291], ["O", 0.4601, 0.3593, 0.5646], ["Al", 0.0201, 0.9812, 0.8435], ["Al", 0.4252, 0.8753, 0.912], ["O", 0.7616, 0.6635, 0.7666], ["Al", 0.4011, 0.2952, 0.8248], ["Er", 0.0838, 0.5926, 0.5566], ["O", 0.4803, 0.0594, 0.4923], ["Al", 0.8986, 0.2884, 0.6072], ["O", 0.469, 0.5832, 0.8058], ["O", 0.4067, 0.1348, 0.8253], ["O", 0.0192, 0.2393, 0.9552], ["Er", 0.6558, 0.682, 0.9107], ["Al", 0.6617, 0.3275, 0.8167], ["O", 0.5649, 0.2721, 0.8599], ["O", 0.1152, 0.9781, 0.582], ["O", 0.6704, 0.083, 0.8906], ["O", 0.102, 0.0735, 0.8794], ["O", 0.6272, 0.1389, 0.985], ["O", 0.5729, 0.511, 0.8917], ["Al", 0.2371, 0.6973, 0.6995], ["Er", 0.976, 0.0768, 0.5602], ["O", 0.7034, 0.9707, 0.7444], ["O", 0.8149, 0.368, 0.8406], ["Al", 0.0452, 0.7822, 0.7329], ["O", 0.1155, 0.2093, 0.7221], ["O", 0.6749, 0.4717, 0.7884], ["Al", 0.7694, 0.1698, 0.9209], ["O", 0.3992, 0.7306, 0.7028], ["Er", 0.5344, 0.8915, 0.7134], ["Al", 0.74, 0.5683, 0.5621], ["Al", 0.4167, 0.6572, 0.7574], ["O", 0.138, 0.1554, 0.4686], ["O", 0.0272, 0.7066, 0.7817], ["O", 0.2402, 0.2127, 0.912], ["Al", 0.6277, 0.6291, 0.7957], ["Al", 0.6407, 0.3724, 0.6465], ["Al", 0.1161, 0.3448, 0.8232], ["O", 0.391, 0.8663, 0.4569], ["O", 0.8925, 0.5744, 0.5559], ["O", 0.6046, 0.9792, 0.8244], ["Al", 0.8726, 0.2081, 0.8329], ["O", 0.2517, 0.2907, 0.804], ["O", 0.2595, 0.6412, 0.7554], ["O", 0.6115, 0.6431, 0.462], ["Al", 0.3409, 0.4295, 0.5377], ["O", 0.9745, 0.7516, 0.948], ["Al", 0.976, 0.6404, 0.656], ["Al", 0.327, 0.3353, 0.9207], ["Al", 0.5261, 0.0949, 0.8612], ["Al", 0.7361, 0.0347, 0.7952], ["O", 0.4514, 0.0194, 0.6653], ["Al", 0.8916, 0.8591, 0.6278], ["O", 0.2033, 0.0358, 0.961], ["O", 0.2942, 0.8727, 0.6385], ["O", 0.7973, 0.8257, 0.8976], ["O", 0.6865, 0.7129, 0.572], ["O", 0.5848, 0.872, 0.9274], ["O", 0.2782, 0.4485, 0.9543], ["Al", 0.7889, 0.7042, 0.7137], ["O", 0.8224, 0.7212, 0.6395], ["O", 0.2951, 0.3539, 0.4912], ["Er", 0.3976, 0.2052, 0.6331], ["O", 0.8993, 0.828, 0.7182], ["O", 0.0817, 0.4852, 0.8031], ["O", 0.8131, 0.3637, 0.6461], ["O", 0.8224, 0.9765, 0.6579], ["O", 0.2392, 0.0979, 0.6609], ["Al", 0.1528, 0.6224, 0.7958], ["O", 0.4569, 0.0631, 0.5851], ["O", 0.7946, 0.0297, 0.9538], ["O", 0.4742, 0.304, 0.9445], ["O", 0.1309, 0.6089, 0.9841], ["O", 0.2302, 0.3255, 0.6476], ["Al", 0.8936, 0.4402, 0.5197], ["O", 0.9618, 0.0115, 0.4962], ["O", 0.7319, 0.4567, 0.5207], ["O", 0.7214, 0.3167, 0.9272], ["O", 0.0124, 0.2045, 0.6296], ["O", 0.6558, 0.7146, 0.841], ["Er", 0.649, 0.2936, 0.5476], ["Al", 0.5826, 0.363, 0.9067], ["O", 0.0535, 0.5334, 0.6252], ["Al", 0.9787, 0.2257, 0.7471], ["O", 0.2227, 0.4608, 0.5732], ["O", 0.028, 0.8346, 0.8654], ["O", 0.8963, 0.6007, 0.873], ["O", 0.2599, 0.6986, 0.4964], ["O", 0.3752, 0.8845, 0.9769], ["Al", 0.2535, 0.0498, 0.9071], ["Al", 0.5703, 0.4252, 0.7467], ["O", 0.5993, 0.2301, 0.6278], ["O", 0.885, 0.3711, 0.462], ["O", 0.528, 0.7717, 0.7733], ["O", 0.2618, 0.8876, 0.8972], ["Al", 0.1635, 0.8518, 0.6067], ["O", 0.9021, 0.3626, 0.741], ["O", 0.6928, 0.2215, 0.4869], ["Al", 0.1331, 0.2098, 0.666], ["Al", 0.7448, 0.8429, 0.5447], ["Al", 0.2852, 0.9678, 0.6874], ["O", 0.483, 0.5378, 0.7259], ["O", 0.6461, 0.9632, 0.5473], ["O", 0.8656, 0.5724, 0.6949]]}, "structure_after_r2scan": {"lattice_angstrom": [[11.229, 0.0, 0.0], [0.0, 11.229, 0.0], [0.0, 0.0, 31.402]], "sites_fractional": [["Ge", 0.0298, 0.031, 0.4527], ["Ge", 0.2358, 0.252, 0.4488], ["Ge", 0.9831, 0.4732, 0.4436], ["Ge", 0.2858, 0.7499, 0.4458], ["Ge", 0.475, 0.9902, 0.4464], ["Ge", 0.7513, 0.2658, 0.4427], ["Ge", 0.5201, 0.5019, 0.4622], ["Ge", 0.7238, 0.7344, 0.4483], ["Ge", 0.3697, 0.1326, 0.4025], ["Ge", 0.3927, 0.6024, 0.4004], ["Ge", 0.8775, 0.1229, 0.4024], ["Ge", 0.8699, 0.6251, 0.4042], ["Si", 0.1285, 0.3763, 0.3998], ["Si", 0.1328, 0.8772, 0.406], ["Si", 0.6193, 0.3905, 0.3994], ["Si", 0.6263, 0.8825, 0.404], ["Si", 0.2487, 0.0003, 0.3594], ["Si", 0.2507, 0.5009, 0.3573], ["Si", 0.7507, 0.9992, 0.359], ["Si", 0.7505, 0.5014, 0.3576], ["Ge", 0.0009, 0.2506, 0.3578], ["Ge", 0.0031, 0.7537, 0.361], ["Ge", 0.5027, 0.2538, 0.3584], ["Ge", 0.5026, 0.7522, 0.3594], ["Ge", 0.1264, 0.1236, 0.3129], ["Ge", 0.3736, 0.3764, 0.3129], ["Ge", 0.1264, 0.6236, 0.3129], ["Ge", 0.3736, 0.8764, 0.3129], ["Ge", 0.6264, 0.1236, 0.3129], ["Ge", 0.8736, 0.3764, 0.3129], ["Ge", 0.6264, 0.6236, 0.3129], ["Ge", 0.8736, 0.8764, 0.3129], ["Ge", 0.0014, 0.9986, 0.2672], ["Ge", 0.2486, 0.2514, 0.2672], ["Ge", 0.0014, 0.4986, 0.2672], ["Ge", 0.2486, 0.7514, 0.2672], ["Ge", 0.5014, 0.9986, 0.2672], ["Ge", 0.7486, 0.2514, 0.2672], ["Ge", 0.5014, 0.4986, 0.2672], ["Ge", 0.7486, 0.7514, 0.2672], ["Ge", 0.3736, 0.1236, 0.2225], ["Ge", 0.3736, 0.6236, 0.2225], ["Ge", 0.8736, 0.1236, 0.2225], ["Ge", 0.8736, 0.6236, 0.2225], ["Si", 0.1264, 0.3764, 0.2225], ["Si", 0.1264, 0.8764, 0.2225], ["Si", 0.6264, 0.3764, 0.2225], ["Si", 0.6264, 0.8764, 0.2225], ["Si", 0.2486, 0.9986, 0.1788], ["Si", 0.2486, 0.4986, 0.1788], ["Si", 0.7486, 0.9986, 0.1788], ["Si", 0.7486, 0.4986, 0.1788], ["Ge", 0.0014, 0.2514, 0.1788], ["Ge", 0.0014, 0.7514, 0.1788], ["Ge", 0.5014, 0.2514, 0.1788], ["Ge", 0.5014, 0.7514, 0.1788], ["Ge", 0.1264, 0.1236, 0.1341], ["Ge", 0.3736, 0.3764, 0.1341], ["Ge", 0.1264, 0.6236, 0.1341], ["Ge", 0.3736, 0.8764, 0.1341], ["Ge", 0.6264, 0.1236, 0.1341], ["Ge", 0.8736, 0.3764, 0.1341], ["Ge", 0.6264, 0.6236, 0.1341], ["Ge", 0.8736, 0.8764, 0.1341], ["Ge", 0.0025, 0.9975, 0.0868], ["Ge", 0.2494, 0.2486, 0.0877], ["Ge", 0.0015, 0.4997, 0.0906], ["Ge", 0.2507, 0.7453, 0.0887], ["Ge", 0.5018, 0.9976, 0.0863], ["Ge", 0.7457, 0.2544, 0.0889], ["Ge", 0.5016, 0.4987, 0.0874], ["Ge", 0.7468, 0.7553, 0.0873], ["Ge", 0.3663, 0.1178, 0.0408], ["Ge", 0.365, 0.6098, 0.0419], ["Ge", 0.8693, 0.1274, 0.0443], ["Ge", 0.8749, 0.6235, 0.0468], ["Si", 0.1263, 0.3795, 0.046], ["Si", 0.1281, 0.8661, 0.0437], ["Si", 0.6292, 0.382, 0.0418], ["Si", 0.6218, 0.8708, 0.0381], ["Si", 0.2648, 0.9652, 0.0002], ["Si", 0.225, 0.5036, 0.9966], ["Si", 0.7213, 0.0318, 0.0024], ["Si", 0.7686, 0.4965, 0.0009], ["Ge", 0.9752, 0.2856, 0.0043], ["Ge", 0.0234, 0.717, 0.0006], ["Ge", 0.5106, 0.2406, 0.0002], ["Ge", 0.4673, 0.7513, 0.9958], ["O", 0.3531, 0.3722, 0.8697], ["Er", 0.8689, 0.5392, 0.8082], ["O", 0.1448, 0.9215, 0.8162], ["Al", 0.8171, 0.9366, 0.7132], ["Er", 0.2405, 0.0634, 0.7813], ["O", 0.1537, 0.8139, 0.7117], ["O", 0.3966, 0.8158, 0.5606], ["Al", 0.9184, 0.7269, 0.8995], ["Al", 0.4812, 0.4706, 0.5967], ["O", 0.7789, 0.7815, 0.4967], ["O", 0.7262, 0.1682, 0.8032], ["Al", 0.5634, 0.803, 0.8253], ["Al", 0.7052, 0.9262, 0.9156], ["O", 0.3336, 0.9519, 0.7403], ["Al", 0.6228, 0.7049, 0.6337], ["O", 0.0064, 0.7154, 0.6321], ["O", 0.6391, 0.4334, 0.5989], ["O", 0.4436, 0.6904, 0.9433], ["O", 0.267, 0.5353, 0.6667], ["O", 0.8728, 0.0454, 0.7471], ["O", 0.395, 0.5424, 0.5526], ["O", 0.8881, 0.1767, 0.8913], ["Al", 0.1966, 0.4171, 0.6373], ["Al", 0.4089, 0.8837, 0.6177], ["O", 0.9356, 0.3211, 0.5585], ["O", 0.6186, 0.7035, 0.6934], ["O", 0.0611, 0.3256, 0.8741], ["Al", 0.3204, 0.6838, 0.5461], ["Er", 0.6708, 0.0115, 0.6132], ["Al", 0.4671, 0.9498, 0.5407], ["O", 0.995, 0.205, 0.8029], ["Er", 0.892, 0.3907, 0.9049], ["O", 0.5016, 0.2934, 0.7839], ["O", 0.4659, 0.7637, 0.8668], ["O", 0.8698, 0.0096, 0.8298], ["Al", 0.1741, 0.8035, 0.8561], ["O", 0.1839, 0.6798, 0.5744], ["O", 0.8765, 0.407, 0.9844], ["O", 0.8235, 0.8804, 0.58], ["Er", 0.3869, 0.5695, 0.8689], ["O", 0.4624, 0.3941, 0.6486], ["O", 0.0657, 0.6138, 0.7067], ["O", 0.2126, 0.6548, 0.8443], ["O", 0.4173, 0.0128, 0.901], ["O", 0.7167, 0.5698, 0.9618], ["Al", 0.0743, 0.1942, 0.9053], ["O", 0.7833, 0.1483, 0.5805], ["O", 0.0125, 0.4955, 0.4982], ["Al", 0.81, 0.379, 0.6962], ["O", 0.4964, 0.6061, 0.629], ["Al", 0.4261, 0.547, 0.6753], ["O", 0.6509, 0.3573, 0.7034], ["O", 0.5632, 0.8489, 0.6298], ["O", 0.4536, 0.3275, 0.5639], ["Al", 0.0109, 0.9594, 0.8467], ["Al", 0.423, 0.8508, 0.9136], ["O", 0.75, 0.6293, 0.7614], ["Al", 0.3866, 0.27, 0.8241], ["Er", 0.0633, 0.5304, 0.5664], ["O", 0.4648, 0.0488, 0.4978], ["Al", 0.8851, 0.2555, 0.6062], ["O", 0.4595, 0.5562, 0.8078], ["O", 0.3946, 0.11, 0.8261], ["O", 0.0139, 0.2578, 0.9518], ["Er", 0.6354, 0.6684, 0.9096], ["Al", 0.6528, 0.3032, 0.8176], ["O", 0.5572, 0.2521, 0.8611], ["O", 0.0567, 0.9133, 0.5964], ["O", 0.6591, 0.0626, 0.8924], ["O", 0.0963, 0.0523, 0.8819], ["O", 0.6231, 0.131, 0.9869], ["O", 0.5563, 0.4949, 0.8945], ["Al", 0.2215, 0.6571, 0.7043], ["Er", 0.9524, 0.0316, 0.5657], ["O", 0.6811, 0.9366, 0.7429], ["O", 0.8072, 0.3482, 0.8419], ["Al", 0.0242, 0.747, 0.7348], ["O", 0.0982, 0.1402, 0.724], ["O", 0.6634, 0.4432, 0.7887], ["Al", 0.7571, 0.1533, 0.921], ["O", 0.3799, 0.6979, 0.706], ["Er", 0.514, 0.8574, 0.7155], ["Al", 0.7215, 0.5364, 0.5661], ["Al", 0.4036, 0.6268, 0.7597], ["O", 0.1336, 0.1438, 0.4681], ["O", 0.0103, 0.6867, 0.7865], ["O", 0.2367, 0.1924, 0.9143], ["Al", 0.6173, 0.6008, 0.7922], ["Al", 0.6208, 0.33, 0.6471], ["Al", 0.099, 0.3202, 0.8194], ["O", 0.3934, 0.858, 0.4595], ["O", 0.8737, 0.547, 0.5613], ["O", 0.6039, 0.9548, 0.8244], ["Al", 0.8628, 0.1847, 0.8346], ["O", 0.2373, 0.2657, 0.8024], ["O", 0.2468, 0.608, 0.7601], ["O", 0.6109, 0.6329, 0.4634], ["Al", 0.3284, 0.3944, 0.5406], ["O", 0.9596, 0.7446, 0.9524], ["Al", 0.9773, 0.5801, 0.6627], ["Al", 0.3198, 0.3191, 0.9214], ["Al", 0.5194, 0.0701, 0.8602], ["Al", 0.7394, 0.0127, 0.7909], ["O", 0.4209, 0.9739, 0.6679], ["Al", 0.8807, 0.8191, 0.6282], ["O", 0.1945, 0.0146, 0.9607], ["O", 0.272, 0.8219, 0.6391], ["O", 0.7828, 0.8037, 0.8987], ["O", 0.6608, 0.6791, 0.5725], ["O", 0.5799, 0.8563, 0.934], ["O", 0.2713, 0.4356, 0.9546], ["Al", 0.7667, 0.6687, 0.7064], ["O", 0.7822, 0.705, 0.644], ["O", 0.2844, 0.3376, 0.4918], ["Er", 0.3796, 0.1513, 0.6376], ["O", 0.8819, 0.7907, 0.7169], ["O", 0.0556, 0.4639, 0.8038], ["O", 0.7917, 0.3212, 0.6443], ["O", 0.8169, 0.948, 0.6576], ["O", 0.2152, 0.0467, 0.6583], ["Al", 0.1356, 0.5973, 0.7989], ["O", 0.4206, 0.0253, 0.5873], ["O", 0.7873, 0.0159, 0.9551], ["O", 0.4673, 0.2898, 0.9459], ["O", 0.1327, 0.608, 0.9843], ["O", 0.2215, 0.2741, 0.6555], ["Al", 0.8762, 0.4193, 0.5212], ["O", 0.9684, 0.9941, 0.5004], ["O", 0.715, 0.4288, 0.5231], ["O", 0.7155, 0.3026, 0.9279], ["O", 0.998, 0.1669, 0.6281], ["O", 0.6649, 0.6814, 0.8374], ["Er", 0.6351, 0.2625, 0.5474], ["Al", 0.5755, 0.3462, 0.9071], ["O", 0.0465, 0.4688, 0.6332], ["Al", 0.9617, 0.1754, 0.7474], ["O", 0.2168, 0.4108, 0.5801], ["O", 0.019, 0.8138, 0.87], ["O", 0.8915, 0.5791, 0.8786], ["O", 0.2609, 0.6807, 0.494], ["O", 0.3714, 0.8778, 0.9817], ["Al", 0.2506, 0.0271, 0.9072], ["Al", 0.5596, 0.3928, 0.747], ["O", 0.5802, 0.184, 0.6304], ["O", 0.8716, 0.3626, 0.4633], ["O", 0.5166, 0.7428, 0.7751], ["O", 0.2619, 0.8619, 0.897], ["Al", 0.1385, 0.7913, 0.6106], ["O", 0.8967, 0.3054, 0.7311], ["O", 0.6821, 0.2024, 0.4858], ["Al", 0.1144, 0.1597, 0.6671], ["Al", 0.7178, 0.8096, 0.5463], ["Al", 0.2637, 0.9237, 0.6886], ["O", 0.472, 0.5077, 0.7282], ["O", 0.6198, 0.931, 0.549], ["O", 0.846, 0.5321, 0.6902]]}, "definitions": "The barrier for holes is the channel's valence edge less the insulator's, and that for electrons is the insulator's conduction edge less the channel's. By our own rule, the glass's valence edge passes over one filled level for every 20 anions, which in oxides usually puts it 0.2 to 0.7 eV under the highest, and with nitrogen can put it further. Its conduction edge passes over up to as many empty levels that are spread over fewer than ten atoms.", "run_times": ["r²SCAN and HSE06 on the channel's crystal in our DFT code (8 atoms): 227 s on 16 vCPUs (AMD EPYC).", "melt, quench and vibrations of the glass with PET-MAD, 6 runs (115 atoms): 2,138 to 3,420 s each on 4 vCPUs (AMD EPYC).", "r²SCAN relaxation of the glass in our DFT code, 6 runs (115 atoms): 118 to 234 s each on 16 vCPUs (AMD EPYC, Intel Xeon).", "levels of the glass in our DFT code, once with HSE06 and twice with dielectric-dependent PBE0, 6 runs (115 atoms): 159 to 412 s each on 16 vCPUs (AMD EPYC, Intel Xeon).", "melt and quench of the insulator on the channel with PET-MAD, 10 runs (244 atoms): 983 to 1,603 s each on 16 vCPUs (AMD EPYC, Intel Xeon).", "r²SCAN relaxation of the stack in our DFT code, 10 runs (244 atoms): 220 to 540 s each on 16 vCPUs (AMD EPYC, Intel Xeon)."]}